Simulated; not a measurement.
{"formula": "Cu3ZnNi4O12", "space_group": "Im-3", "property": "relaxed structure and formation energy", "method": {"name": "r²SCAN+U (U = 2.4 eV on Ni)", "program": "dft", "known_error": "On oxides and halides with a U in our tests, it missed measured formation enthalpies by 0.03 eV per atom and volumes by 1% on average. Its competing phases and elements may have used any of our builds. Put on one zero, their energies agreed within 0.13 meV per atom in nine of ten, but about one magnetic run in fifty ended in another state."}, "notes": ["A learned potential took the relaxation's first steps, and DFT finished it. No distortion of lower symmetry was looked for, except any that an order of spins or orbitals brings, so the crystal may be unstable against one.", "The hull is built from a list of measured and predicted phases of these elements, in the same method. Most of those were relaxed by a learned potential and then loosely by DFT, which in a few left the potential's cell as it was.", "The energies of the metals with a U, and of O₂, F₂ and Cl₂, each have a shift that is fitted to measured formation enthalpies.", "The states at the Fermi level are averaged over about 0.1 eV.", "The formation energy is relative to fcc Cu, hcp Zn, Ni's fitted energy and O₂'s fitted energy.", "Our list of phases has no other structure of this formula, so none was compared.", "The relaxed crystal is itself among the listed phases, one from the Materials Project.", "r²SCAN binds monovalent Cu in oxides too weakly against divalent Cu and the metal, by about 0.1 eV for each Cu atom in our test against measurement. So it makes Cu₂O unstable against CuO and Cu, though the real one is stable.", "r²SCAN+U can choose the wrong magnetic order, or give one to a crystal that really has none."], "caution": "Some of these results are doubtful; see the notes after them.", "structure": {"cell": {"a": 7.115}, "sites": [["Cu", "6b", 0, 0.5, 0.5], ["Zn", "2a", 0, 0, 0], ["Ni", "8c", 0.25, 0.25, 0.25], ["O", "24g", 0, 0.1719, 0.3074]], "relaxed_in": "r²SCAN+U (U = 2.4 eV on Ni)", "before_relaxation": {"source": "a calculated one from the Alexandria database", "space_group": "Im-3", "cell": {"a": 7.244}, "sites": [["Cu", "6b", 0, 0.5, 0.5], ["Zn", "2a", 0, 0, 0], ["Ni", "8c", 0.25, 0.25, 0.25], ["O", "24g", 0, 0.1693, 0.3079]]}}, "values": {"formation_energy_eV_per_atom": -0.822, "energy_above_hull_meV_per_atom": 121, "band_gap_eV": 0.0, "states_at_fermi_level_per_eV_per_atom": 0.19, "unenhanced_sommerfeld_coefficient_mJ_per_K2_per_mol_of_atoms": 0.44, "density_g_per_cm3": 6.3, "volume_Å3_per_atom": 9.0, "magnetic_order": "ferromagnetic", "kind_of_order_is_decided_in_this_method": true, "net_moment_μB_per_formula_unit": 3.0, "dimensions_of_bonding": 3, "is_polar": false, "nearest_neighbours_Å": {"Cu–O": 1.84, "Ni–O": 1.91, "Zn–O": 2.51}, "neighbours": {"Cu": "4 O at 1.84 Å [CuO₄ square, angles 84 to 96°]", "Zn": "12 O at 2.51 Å [ZnO₁₂ icosahedron]", "Ni": "6 O at 1.91 Å [NiO₆ octahedron]", "O": "1 Cu at 1.84 Å, 2 Ni at 1.91 Å and 1 Zn at 2.51 Å"}, "shortest_distances_of_other_pairs_Å": {"Cu–Ni": 3.08, "Zn–Ni": 3.08, "Cu–Cu": 3.56, "Cu–Zn": 3.56, "Ni–Ni": 3.56}, "lowest_mixture_of_other_formulas": [{"formula": "Ni7O8", "space_group": "Fm-3m", "share_of_atoms": 0.429, "formation_energy_eV_per_atom": -1.166, "structure_is_from": "our own calculations"}, {"formula": "Cu2ZnO4", "space_group": "Fd-3m", "share_of_atoms": 0.35, "formation_energy_eV_per_atom": -1.015, "structure_is_from": "the Materials Project"}, {"formula": "Cu3O4", "space_group": "P2_1/c", "share_of_atoms": 0.117, "formation_energy_eV_per_atom": -0.753, "structure_is_by_analogy": true}, {"formula": "O2", "share_of_atoms": 0.105}], "energy_above_that_mixture_meV_per_atom": 121}, "notes_on_the_results": {"notes": ["Through its 4 O, Cu shares edges with 2 Zn, and corners with 8 Ni. Through its 12 O, Zn shares faces with 8 Ni, and edges with 6 Cu. Through its 6 O, Ni shares faces with 2 Zn, and corners with 6 Cu and 6 Ni (Ni–O–Ni 138°).", "Occupations of the d shells' natural orbitals, out of 1 for each spin, with U = 2.4 eV on Ni: Ni, majority 1.00, 0.99 × 2, 0.80 × 2 and minority 1.00, 0.99 × 2, 0.29 × 2.", "The electrons with a U may settle in several states, and this is the lowest that a search found in this cell.", "The crystal comes out as a metal with its U, which suits insulators: a U favours moments, and an order of charges or orbitals that would open a gap can be missed."]}, "run_times": {"relaxation_and_ground_state": ["The learned potential PET-OMat, first guess at the structure, which DFT may not use (20 atoms): 11 s on 4 vCPUs (AMD EPYC).", "r²SCAN+U single point, 22 runs (20 atoms): from 13 s (3×3×3 k-mesh, spin-polarised, light settings) to 1.7 min (4×4×4 k-mesh, spin-polarised) on 4 vCPUs (Intel Xeon), summing to 12 min.", "r²SCAN+U single point, 8 runs (spin-polarised, light settings): from 7 s (20 atoms, 6×6×6 k-mesh) to 98 s (40 atoms, 108 k-points) on 16 vCPUs, summing to 5.7 min.", "r²SCAN+U search for the lowest filling of the orbitals, 3 runs (20 atoms, 3×3×3 k-mesh, spin-polarised, light settings): 20 to 27 s each on 4 vCPUs (Intel Xeon), summing to 68 s.", "r²SCAN+U relaxation, 6 runs (spin-polarised): from 10 s (20 atoms, 6×6×6 k-mesh, 6 steps) to 5.8 min (80 atoms, 128 k-points, 5 steps) on 16 vCPUs, summing to 15 min.", "r²SCAN+U single point (20 atoms, 6×6×6 k-mesh, spin-polarised, light settings): 1.9 min on 16 vCPUs (Intel Xeon).", "r²SCAN+U single point with band energies, 2 runs (20 atoms, 8×8×8 k-mesh, spin-polarised): 13 s (bands at 2 k-points) and 14 s (bands at 90 k-points) on 16 vCPUs.", "Together these used 7.0 vCPU-hours."]}}